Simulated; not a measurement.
{"material": "amorphous Al₆₀Ca₄₀ oxynitride with 32% N", "family": "silicate glasses and oxynitrides", "design": {"base": "Al", "second": "Ca", "second_percent": 40, "third": null, "third_percent": 0, "fourth": null, "fourth_percent": 0, "nitrogen": 32}, "nominal_atomic_percent": {"Al": 28.29, "Ca": 18.86, "N": 16.91, "O": 35.93}, "method": "One cell of this glass, which learned potentials quenched from the melt and DFT then relaxed. One cell's values scatter about the glass's. Springs kept the hot anions from pairing. So fast a quench leaves more disorder than a real glass has, and the composition may really crystallise or unmix. VASP then calculated the cells in r²SCAN+rVV10 at one k-point, without spin. A cell counts as relaxed if no force is over 0.15 eV/Å. A learned potential proposes how the ions follow a strain or a field, and directions in which it slides are pinned. That can leave one cell's modulus a fifth too high. The moduli are Voigt's averages, an upper bound. Neighbours are counted within 1.32 times the cation's usual distance to its three nearest anions, and their means are over the cations. The mean bond length averages each kind of bond's median. The formation energy is from the elements' crystals and molecules, whose runs had their own cutoff and k-meshes, with no correction. The electrons' responses are plain r²SCAN's. The spectrum is of independent electrons on a finer mesh, with the empty bands raised by HSE06's shift. Tauc's line is fitted where α is 30,000 to 200,000 per cm, and no gap is given where it ends well below the cells' lowest transitions. The index is at 633 nm, from ε∞ in a finite field, with that spectrum's dispersion.", "check_against_measurements": {"summary": "Against measurements on dense films and bulk glasses of oxides and oxynitrides, this method's mean error, and its root-mean-square error in a change, were: density 1% low and 5% (45 cases); Young's modulus 18% low and 21% (29 cases); index 1% high and 3% (34 cases); dielectric constant κ 3% low and 37% (76 cases); Tauc gap 13% low and 23% (31 cases, and 1 with no value). Over amorphous materials of all sorts, they were 1% high and 2% for 50 bond lengths, and 1% high and 13% for 53 coordination numbers. No formation energy or thermal conductivity was compared.", "properties": {"density": {"bar": "met", "least_change_taken_as_resolved": "12%"}, "Young's modulus": {"bar": "missed, with an error in a change of 21% (23% among films), against a bar of 11% and 64% for predicting no change", "least_change_taken_as_resolved": "26%"}, "refractive index": {"bar": "missed, with an error in a change of 4.1% among films, against a bar of 3.5% and 19% for predicting no change", "least_change_taken_as_resolved": "7%"}, "dielectric constant κ": {"bar": "missed, with an error in a change of 37% (45% among films), against a bar of 15% and 90% for predicting no change", "least_change_taken_as_resolved": "45%"}, "Tauc gap": {"bar": "missed, with an error in a change of 23%, against a bar of 9% and 39% for predicting no change", "least_change_taken_as_resolved": "26%"}, "mean bond length": {"bar": "missed, with an error in a change of 2.7% among films, against a bar of 2% and 22% for predicting no change", "least_change_taken_as_resolved": "4%"}, "mean coordination number": {"bar": "missed, with an error in a change of 13% (15% among films), against a bar of 10% and 69% for predicting no change", "least_change_taken_as_resolved": "17%"}}}, "atoms_in_the_cell": {"Al": 29, "Ca": 19, "N": 17, "O": 37}, "density_g_per_cm3": 3.043, "youngs_modulus_gpa": 116.135, "mean_coordination": 4.792, "mean_bond_length_angstrom": 2.107, "formation_energy_ev_per_atom": -2.612, "static_dielectric_constant": 11.64, "refractive_index": 1.872, "tauc_gap_ev": 4.003, "bulk_modulus_gpa": 102.217, "shear_modulus_gpa": 44.304, "electronic_dielectric_constant": 3.398, "hse06_gap_between_levels_at_gamma_ev": 3.277, "failures": [], "structure_from_the_learned_potential": {"cubic_cell_side_angstrom": 10.937, "positions_angstrom": {"Al": [[9.144, 4.847, 6.784], [9.331, 10.844, 1.385], [1.915, 7.184, 4.902], [0.622, 1.824, 10.481], [3.318, 10.503, 3.996], [7.487, 1.827, 8.551], [4.022, 8.247, 3.039], [1.352, 7.055, 1.968], [9.429, 7.923, 0.855], [5.131, 2.577, 4.71], [0.64, 4.116, 1.852], [8.19, 2.14, 5.869], [6.099, 3.634, 7.339], [8.856, 7.598, 8.996], [2.561, 1.26, 6.121], [8.238, 7.219, 5.972], [5.992, 10.219, 1.743], [2.078, 10.718, 8.794], [7.302, 9.636, 10.22], [7.725, 9.89, 6.988], [0.995, 3.487, 8.059], [0.888, 7.911, 10.008], [7.169, 1.625, 0.273], [4.935, 0.526, 6.881], [8.792, 9.117, 3.457], [5.945, 4.314, 0.064], [0.055, 6.521, 7.722], [2.447, 7.795, 8.038], [9.789, 6.242, 3.402]], "Ca": [[3.484, 5.166, 2.946], [3.024, 5.219, 10.484], [3.443, 4.94, 7.055], [3.856, 1.985, 1.879], [6.347, 5.325, 4.407], [8.267, 3.086, 2.941], [9.808, 10.52, 9.238], [8.987, 4.423, 0.061], [0.473, 1.215, 3.335], [0.785, 4.295, 4.935], [4.929, 8.117, 5.74], [4.062, 2.361, 9.411], [1.618, 9.933, 1.098], [4.173, 8.116, 10.659], [6.544, 10.782, 4.445], [6.109, 6.594, 8.488], [10.665, 1.384, 6.733], [0.32, 9.43, 5.679], [6.674, 6.959, 1.432]], "N": [[7.661, 8.888, 8.539], [0.017, 4.732, 7.172], [5.989, 9.077, 0.364], [8.508, 8.99, 5.394], [2.98, 7.829, 1.65], [9.029, 6.53, 7.511], [7.122, 3.08, 10.064], [4.176, 1.056, 5.224], [0.581, 6.786, 3.72], [0.3, 7.855, 0.733], [4.892, 9.876, 3.188], [8.901, 9.529, 0.185], [2.302, 9.022, 9.425], [8.363, 0.737, 7.137], [7.902, 3.52, 7.077], [2.882, 8.735, 4.62], [8.758, 7.494, 2.566]], "O": [[9.647, 2.378, 4.864], [5.94, 10.088, 6.563], [5.175, 4.542, 8.447], [7.611, 10.212, 2.637], [1.353, 0.402, 5.225], [3.324, 0.491, 7.66], [10.841, 0.474, 0.423], [5.799, 0.991, 1.183], [5.124, 6.871, 3.433], [10.535, 8.123, 8.825], [6.878, 2.092, 4.654], [2.752, 5.644, 5.068], [4.339, 3.553, 0.333], [2.206, 1.001, 10.134], [2.461, 3.826, 8.89], [1.524, 6.51, 9.002], [7.454, 0.501, 9.812], [2.442, 0.342, 2.666], [1.747, 5.38, 1.411], [4.035, 7.24, 7.691], [7.083, 4.588, 1.485], [1.24, 7.524, 6.657], [1.517, 3.232, 3.071], [8.564, 1.564, 1.377], [9.981, 4.672, 2.472], [8.877, 5.704, 4.971], [5.352, 6.031, 10.683], [5.165, 3.883, 5.878], [8.644, 6.737, 10.558], [5.76, 1.843, 7.757], [0.234, 3.291, 0.39], [4.827, 3.448, 3.278], [0.65, 10.612, 7.775], [6.563, 6.699, 6.149], [1.759, 2.736, 6.557], [10.146, 10.25, 2.942], [0.008, 2.226, 8.851]]}}, "structure_relaxed_by_dft": {"cubic_cell_side_angstrom": 10.901, "positions_angstrom": {"Al": [[9.115, 4.812, 6.784], [9.276, 10.815, 1.459], [1.941, 7.092, 4.91], [0.595, 1.817, 10.49], [3.281, 10.469, 4.014], [7.498, 1.873, 8.521], [4.016, 8.231, 3.023], [1.359, 7.089, 1.973], [9.4, 7.919, 0.85], [5.106, 2.588, 4.729], [0.65, 4.122, 1.823], [8.177, 2.167, 5.874], [6.042, 3.64, 7.354], [8.828, 7.576, 8.958], [2.552, 1.192, 6.119], [8.192, 7.17, 5.953], [5.949, 10.212, 1.746], [2.089, 10.677, 8.768], [7.295, 9.646, 10.187], [7.697, 9.864, 6.959], [0.93, 3.39, 8.04], [0.9, 7.867, 9.976], [7.155, 1.651, 0.284], [4.94, 0.54, 6.883], [8.68, 9.061, 3.465], [5.915, 4.313, 0.105], [0.051, 6.507, 7.689], [2.423, 7.81, 7.972], [9.76, 6.239, 3.405]], "Ca": [[3.496, 5.141, 2.888], [2.965, 5.174, 10.423], [3.365, 4.934, 7.062], [3.84, 1.996, 1.911], [6.303, 5.284, 4.382], [8.252, 3.12, 2.964], [9.798, 10.493, 9.171], [8.94, 4.44, 0.092], [0.526, 1.182, 3.181], [0.741, 4.166, 4.913], [4.957, 8.11, 5.699], [4.058, 2.343, 9.419], [1.757, 9.93, 0.963], [4.192, 8.048, 10.578], [6.528, 10.803, 4.443], [6.081, 6.56, 8.454], [10.636, 1.224, 6.623], [0.349, 9.277, 5.155], [6.641, 6.954, 1.439]], "N": [[7.656, 8.886, 8.52], [0.023, 4.702, 7.164], [5.957, 9.089, 0.345], [8.402, 8.941, 5.362], [2.998, 7.825, 1.611], [8.991, 6.501, 7.488], [7.082, 3.11, 10.052], [4.178, 1.055, 5.222], [0.555, 6.897, 3.727], [0.304, 7.862, 0.735], [4.893, 9.851, 3.219], [8.896, 9.542, 0.195], [2.31, 8.989, 9.415], [8.335, 0.742, 7.098], [7.857, 3.506, 7.123], [2.882, 8.661, 4.591], [8.708, 7.464, 2.55]], "O": [[9.641, 2.443, 4.879], [5.921, 10.06, 6.551], [5.09, 4.529, 8.461], [7.589, 10.213, 2.612], [1.459, 0.311, 5.092], [3.339, 0.481, 7.661], [10.857, 0.544, 0.648], [5.771, 1.015, 1.178], [5.115, 6.848, 3.411], [10.512, 8.072, 8.803], [6.868, 2.15, 4.66], [2.704, 5.528, 5.017], [4.296, 3.572, 0.374], [2.168, 0.969, 10.133], [2.406, 3.73, 8.862], [1.547, 6.488, 8.953], [7.477, 0.545, 9.783], [2.482, 0.308, 2.607], [1.739, 5.407, 1.429], [4.017, 7.244, 7.641], [7.048, 4.597, 1.53], [1.229, 7.483, 6.604], [1.543, 3.192, 2.999], [8.533, 1.588, 1.412], [9.983, 4.671, 2.49], [8.844, 5.668, 4.951], [5.346, 6.022, 10.66], [5.112, 3.887, 5.896], [8.61, 6.731, 10.526], [5.745, 1.852, 7.766], [0.234, 3.351, 0.332], [4.825, 3.447, 3.287], [0.701, 10.557, 7.727], [6.525, 6.633, 6.143], [1.657, 2.623, 6.528], [10.081, 10.187, 3.062], [10.838, 2.12, 8.843]]}}, "run_times": ["melt and quench on the learned potential PET-MAD-S 1.6 (with VASP's single points, to correct its pressure), 6 runs (97 to 102 atoms): 4,440 to 7,702 s each on 4 vCPUs (AMD EPYC).", "r²SCAN+rVV10 relaxation in VASP, 6 runs (97 to 102 atoms): 341 to 1,500 s each on 16 vCPUs (AMD EPYC, Intel Xeon).", "r²SCAN response to a field in VASP, 4 runs (97 to 102 atoms): 665 to 1,636 s each on 16 vCPUs (AMD EPYC, Intel Xeon).", "r²SCAN+rVV10 force constants in VASP, 4 runs (97 to 102 atoms): 429 to 651 s each on 16 vCPUs (AMD EPYC, Intel Xeon).", "r²SCAN+rVV10 elastic constants in VASP, 6 runs (97 to 102 atoms): 612 to 994 s each on 16 vCPUs (AMD EPYC, Intel Xeon).", "HSE06 levels in VASP, 4 runs (97 to 102 atoms): 125 to 236 s each on 16 vCPUs (AMD EPYC, Intel Xeon).", "r²SCAN optical spectrum in VASP, 4 runs (97 to 102 atoms): 575 to 719 s each on 16 vCPUs (AMD EPYC, Intel Xeon)."]}